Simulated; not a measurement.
{"formula": "HfZr2Ru5Si2", "space_group": "P4/mbm", "property": "relaxed structure and formation energy", "method": {"name": "r²SCAN", "program": "dft", "known_error": "On alloys and other crystals with few anions or none in our tests, it missed measured formation enthalpies by 0.05 eV per atom and volumes by 1.5% on average. Its competing phases and elements may have used any of our builds. Put on one zero, their energies agreed within 0.13 meV per atom in nine of ten, but about one magnetic run in fifty ended in another state."}, "notes": ["A learned potential took the relaxation's first steps, and DFT finished it. No distortion of lower symmetry was looked for, except any that an order of spins or orbitals brings, so the crystal may be unstable against one.", "The values with spin–orbit coupling rest on a further run, with no atom moved. All the others leave it out.", "The hull is built from a list of measured and predicted phases of these elements, in the same method. Most of those were relaxed by a learned potential and then loosely by DFT, which in a few left the potential's cell as it was.", "In our tests the cohesive energies of 22 transition metals missed by 0.4 eV per atom on average, and a compound carries its elements' errors in proportion.", "The states at the Fermi level are averaged over about 0.1 eV.", "A label such as Ru1 counts that element's sites, in the structure's order.", "Our list of phases has no other structure of this formula, so none was compared."], "values": {"formation_energy_eV_per_atom": -0.827, "energy_above_hull_meV_per_atom": 0, "cohesive_energy_eV_per_atom": 6.68, "band_gap_eV": 0.0, "states_at_fermi_level_per_eV_per_atom": 0.19, "unenhanced_sommerfeld_coefficient_mJ_per_K2_per_mol_of_atoms": 0.45, "density_g_per_cm3": 9.76, "volume_Å3_per_atom": 15.7, "magnetic_order": "none", "formation_energy_with_spin_orbit_eV_per_atom": -0.827, "band_gap_with_spin_orbit_eV": 0.0, "states_at_fermi_level_with_spin_orbit_per_eV_per_atom": 0.19, "dimensions_of_bonding": 3, "is_polar": false, "nearest_neighbours_Å": {"Ru–Si": 2.34, "Hf–Ru": 2.74, "Zr–Si": 2.79}, "neighbours": {"Hf": "8 Ru at 2.74 Å, 2 Hf at 3.26 Å and 4 Zr at 3.63 Å", "Zr": "3 Si (1 at 2.79 and 2 at 2.97 Å), 10 Ru (2 at 2.91, 4 at 3.02 and 4 at 3.10 Å), 2 Zr at 3.26 Å and 2 Hf at 3.63 Å", "Ru1": "4 Si at 2.38 Å, 4 Ru at 2.90 Å and 4 Zr at 2.91 Å", "Ru2": "2 Si at 2.34 Å (88° apart), 2 Hf at 2.74 Å, 4 Ru (1 at 2.90, 1 at 3.02 and 2 at 3.11 Å) and 4 Zr (2 at 3.02 and 2 at 3.10 Å)", "Si": "6 Ru (4 at 2.34 and 2 at 2.38 Å) and 3 Zr (1 at 2.79 and 2 at 2.97 Å)"}, "shortest_distances_of_other_pairs_Å": {"Si–Si": 3.26, "Hf–Si": 3.88}, "lowest_mixture_of_other_formulas": [{"formula": "Zr3Ru5Si2", "space_group": "P4/mbm", "share_of_atoms": 0.667, "formation_energy_eV_per_atom": -0.8, "structure_is_from": "Alexandria"}, {"formula": "Ru2HfSi", "space_group": "Fm-3m", "share_of_atoms": 0.267, "formation_energy_eV_per_atom": -0.844, "structure_is_from": "the Materials Project"}, {"formula": "HfRu", "space_group": "Pm-3m", "share_of_atoms": 0.067, "formation_energy_eV_per_atom": -0.864, "structure_is_from": "the Materials Project"}], "energy_above_that_mixture_meV_per_atom": -11}, "structure": {"cell": {"a": 9.82, "c": 3.257}, "sites": [["Hf", "2a", 0, 0, 0], ["Zr", "4g", 0.1735, 0.6735, 0], ["Ru", "2c", 0, 0.5, 0.5], ["Ru", "8j", 0.0699, 0.2126, 0.5], ["Si", "4g", 0.3748, 0.8748, 0]], "relaxed_in": "r²SCAN", "before_relaxation": {"source": "a calculated one from the Alexandria database", "space_group": "P4/mbm", "cell": {"a": 9.849, "c": 3.289}, "sites": [["Hf", "2a", 0, 0, 0], ["Zr", "4g", 0.1734, 0.6734, 0], ["Ru", "2c", 0, 0.5, 0.5], ["Ru", "8j", 0.0692, 0.2121, 0.5], ["Si", "4g", 0.3749, 0.8749, 0]]}}, "notes_on_the_results": {"notes": ["The formation energy is relative to hcp Hf, ω-Zr (lower in r²SCAN than its usual form), hcp Ru and diamond Si.", "The relaxed crystal is itself among the listed phases, one from Alexandria.", "No lower state came from starting with parallel or opposed spins. The first, coarse run had moments, which died in the relaxation.", "It has no gap, as the valence and conduction bands overlap, by at least 0.30 eV.", "With spin–orbit coupling it has no gap, as the valence and conduction bands overlap by at least 0.30 eV. Without it there is none, as they overlap by at least 0.30 eV. The two overlaps come from different k-points, so a change in them needn't all be the coupling's."]}, "run_times": {"relaxation_and_ground_state": ["The learned potential PET-MAD, first guess at the structure, which DFT may not use (20 atoms): 10 s on 4 vCPUs (AMD EPYC).", "r²SCAN single point, 6 runs (20 atoms): from 20 s to 66 s (both of those: 108 k-points, spin-polarised, light settings) on 4 vCPUs, summing to 3.9 min.", "r²SCAN single point, 5 runs: from 10 s (20 atoms, 108 k-points, spin-polarised, light settings) to 44 s (40 atoms, 54 k-points, spin-polarised, light settings) on 16 vCPUs, summing to 2.1 min.", "r²SCAN relaxation, 2 runs (20 atoms, 126 k-points, spin-polarised, 6 steps): 48 to 63 s each on 16 vCPUs (Intel Xeon).", "r²SCAN single point with band energies, 3 runs (20 atoms, 144 k-points): from 16 s (bands at 84 k-points) to 44 s (bands at 265 k-points) on 16 vCPUs, summing to 81 s.", "r²SCAN single point with band energies (20 atoms, 144 k-points, bands at 6 k-points): 36 s on 4 vCPUs (Intel Xeon).", "r²SCAN single point with density of states (20 atoms, 81 k-points, 648-point k-mesh for the density of states): 14 s on 16 vCPUs (AMD EPYC).", "r²SCAN+SOC single point with density of states (20 atoms, 81 k-points, 648-point k-mesh for the density of states): 8.9 min on 16 vCPUs (Intel Xeon).", "r²SCAN+SOC single point with band energies (20 atoms, 81 k-points, bands at 11 k-points): 24 s on 16 vCPUs (Intel Xeon).", "Together these used 4.3 vCPU-hours."]}}